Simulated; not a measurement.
{"formula": "Ti3NbAl2C2", "space_group": "P3m1", "property": "relaxed structure and formation energy", "method": {"name": "r²SCAN", "program": "dft", "known_error": "On alloys and other crystals with few anions or none in our tests, it missed measured formation enthalpies by 0.05 eV per atom and volumes by 1.5% on average. Its competing phases and elements may have used any of our builds. Put on one zero, their energies agreed within 0.13 meV per atom in nine of ten, but about one magnetic run in fifty ended in another state."}, "notes": ["A learned potential took the relaxation's first steps, and DFT finished it. No distortion of lower symmetry was looked for, except any that an order of spins or orbitals brings, so the crystal may be unstable against one.", "The hull is built from a list of measured and predicted phases of these elements, in the same method. Most of those were relaxed by a learned potential and then loosely by DFT, which in a few left the potential's cell as it was.", "In our tests the cohesive energies of 22 transition metals missed by 0.4 eV per atom on average, and a compound carries its elements' errors in proportion.", "The states at the Fermi level are averaged over about 0.1 eV.", "A label such as Ti1 counts that element's sites, in the structure's order.", "The formation energy is relative to ω-Ti (lower in r²SCAN than its usual form), bcc Nb, fcc Al and graphite.", "Our list of phases has no other structure of this formula, so none was compared.", "The relaxed crystal is itself among the listed phases, one from the Materials Project."], "values": {"formation_energy_eV_per_atom": -0.756, "energy_above_hull_meV_per_atom": 7, "cohesive_energy_eV_per_atom": 6.12, "band_gap_eV": 0.0, "states_at_fermi_level_per_eV_per_atom": 0.33, "unenhanced_sommerfeld_coefficient_mJ_per_K2_per_mol_of_atoms": 0.77, "density_g_per_cm3": 4.66, "volume_Å3_per_atom": 14.01, "magnetic_order": "none", "dimensions_of_bonding": 3, "is_polar": true, "nearest_neighbours_Å": {"Ti–C": 2.1, "Nb–C": 2.19, "Ti–Al": 2.87}, "neighbours": {"Ti1": "3 C at 2.10 Å, 3 Al at 2.89 Å, 3 Nb at 3.00 Å and 6 Ti at 3.06 Å", "Ti2 and Ti3": "3 C at 2.11 Å, 3 Al at 2.87 to 2.88 Å and 9 Ti at 2.90 to 3.06 Å", "Nb": "3 C at 2.19 Å, 3 Al at 2.88 Å, 3 Ti at 3.00 Å and 6 Nb at 3.06 Å", "Al1": "3 Ti at 2.87 Å, 3 Nb at 2.88 Å and 6 Al at 3.06 Å [anticuboctahedron]", "Al2": "6 Ti (3 at 2.88 and 3 at 2.89 Å) and 6 Al at 3.06 Å [anticuboctahedron]", "C1": "6 Ti at 2.11 Å [CTi₆ octahedron, angles 87 to 93°]", "C2": "3 Ti at 2.10 Å and 3 Nb at 2.19 Å [CTi₃Nb₃ octahedron]"}, "lowest_mixture_of_other_formulas": [{"formula": "Ti3AlC2", "space_group": "P6_3/mmc", "share_of_atoms": 0.75, "formation_energy_eV_per_atom": -0.883, "structure_is_from": "the Materials Project"}, {"formula": "Nb2Al", "space_group": "P4_2/mnm", "share_of_atoms": 0.15, "formation_energy_eV_per_atom": -0.349, "structure_is_from": "the Materials Project"}, {"formula": "NbAl3", "space_group": "I4/mmm", "share_of_atoms": 0.1, "formation_energy_eV_per_atom": -0.481, "structure_is_from": "the Materials Project"}], "energy_above_that_mixture_meV_per_atom": 7}, "structure": {"cell": {"a": 3.059, "c": 13.828}, "sites": [["Ti", "1a", 0, 0, 0], ["Ti", "1a", 0, 0, 0.3298], ["Ti", "1b", "1/3", "2/3", 0.4962], ["Nb", "1b", "1/3", "2/3", 0.8247], ["Al", "1a", 0, 0, 0.66], ["Al", "1b", "1/3", "2/3", 0.1653], ["C", "1c", "2/3", "1/3", 0.4126], ["C", "1c", "2/3", "1/3", 0.9184]], "relaxed_in": "r²SCAN", "before_relaxation": {"source": "a calculated one from the Materials Project", "space_group": "P3m1", "cell": {"a": 3.068, "c": 13.861}, "sites": [["Ti", "1a", 0, 0, 0], ["Ti", "1a", 0, 0, 0.3302], ["Ti", "1b", "1/3", "2/3", 0.4968], ["Nb", "1b", "1/3", "2/3", 0.8249], ["Al", "1a", 0, 0, 0.6606], ["Al", "1b", "1/3", "2/3", 0.1653], ["C", "1c", "2/3", "1/3", 0.4134], ["C", "1c", "2/3", "1/3", 0.9186]]}}, "notes_on_the_results": {"notes": ["Through its 3 C, Ti1 shares edges with 3 Nb, and corners with 6 Ti (Ti–C–Ti 94°) and 3 Nb. Through their 3 C, Ti2 and Ti3 each share edges with 3 Ti, and corners with 9 Ti (Ti–C–Ti 93 to 180°). Through its 3 C, Nb shares edges with 3 Ti, and corners with 3 Ti and 6 Nb (Nb–C–Nb 89°). That count leaves out Al.", "No lower state came from starting with parallel spins."]}, "run_times": {"relaxation_and_ground_state": ["The learned potential PET-MAD, first guess at the structure, which DFT may not use (8 atoms): 16 s on 4 vCPUs (Intel Xeon).", "r²SCAN single point, 5 runs (8 atoms): from 6 s (288 k-points, light settings) to 28 s (288 k-points, spin-polarised, light settings) on 4 vCPUs, summing to 76 s.", "r²SCAN relaxation (8 atoms, 432 k-points, 5 steps): 10 s on 4 vCPUs (AMD EPYC 9R45).", "r²SCAN single point with band energies (8 atoms, 441 k-points, bands at 192 k-points): 23 s on 4 vCPUs (Intel Xeon 6975P-C).", "Together these used 8.3 vCPU-minutes."]}}